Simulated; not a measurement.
{"formula": "Sc2MgMo", "space_group": "Pmmm", "property": "electric field gradients and quadrupole couplings", "method": {"name": "r²SCAN", "program": "dft", "known_error": "In our tests on 74 crystals, none a known magnet or with a U, 83 quadrupole couplings lay typically 10% from the measured ones, but small ones can be far off, and in four salts with nearly degenerate d orbitals Fe's Mössbauer splittings were mostly 1.6 to 3 times too large."}, "notes": ["The gradients are for atoms at rest. Vzz is the tensor's principal value of largest size. A coupling is the size of eQVzz/h, for the isotope's tabulated quadrupole moment Q (Stone, IAEA, INDC(NDS)-0833, 2021).", "The gradients are those of the magnetic state, whose order, uneven filling of the orbitals or slight distortion can give a site a gradient or an asymmetry that the structure's symmetry forbids. Where it makes a site's atoms differ, the largest is given. An NQR line leaves out the hyperfine field of that order, which would split it.", "The remaining notes are on the crystal's structure and ground state.", "r²SCAN can give a metal moments that are too large, or that the real one lacks, and can choose the wrong order."], "caution": "Some of these results are doubtful; see the notes after them.", "structure": {"cell": {"a": 3.32, "b": 3.389, "c": 7.554}, "sites": [["Sc", "2q", 0, 0, 0.291], ["Mg", "1f", 0.5, 0.5, 0], ["Mo", "1h", 0.5, 0.5, 0.5]], "relaxed_in": "r²SCAN", "starting_structure": "a calculated one from the Alexandria database"}, "values": {"sites": {"Sc": {"Vzz_1e21_V_per_m2": 1.14, "asymmetry": 0.37, "Vzz_axis": "along c (towards a neighbouring Sc)", "isotope": "45Sc", "quadrupole_coupling_size_MHz": 6.08, "highest_NQR_line_MHz": 1.28}, "Mg": {"Vzz_1e21_V_per_m2": -0.69, "asymmetry": 0.29, "isotope": "25Mg", "quadrupole_coupling_size_MHz": 3.3, "highest_NQR_line_MHz": 0.973}, "Mo": {"Vzz_1e21_V_per_m2": 7.9, "asymmetry": 0.08, "isotope": "95Mo", "quadrupole_coupling_size_MHz": 4.2, "highest_NQR_line_MHz": 1.26}}}, "ground_state": {"method": "r²SCAN", "program": "dft", "energy_above_hull_meV_per_atom": 114, "magnetic_order": "antiferromagnetic"}, "notes_on_the_results": {"notes": ["At Mg and Mo, a coarser mesh of k-points may change the gradient by up to a quarter, or by 0.04 × 10²¹ V/m² where it is small.", "The remaining notes are on the crystal's structure and ground state.", "The crystal's structure is within 0.1 Å of space group P4/mmm.", "Against the structure on which the magnetic orders were first compared, the lowest one's relaxation strains the crystal by up to 2.6%."]}, "run_times": {"this_property": ["r²SCAN single point with electric field gradients, 2 runs (8 atoms, spin-polarised): 21 s (1,092 k-points) and 28 s (2,304 k-points) on 16 vCPUs (AMD EPYC)."]}}